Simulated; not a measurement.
{"formula": "Ag5Au12Al2", "space_group": "Immm", "property": "optical response and colour of a metal", "method": {"name": "r²SCAN", "program": "dft", "known_error": "In our tests on 21 metals, its reflectance near 633 nm missed the measured one by 4 percentage points in the median, but by 19 to 28 in copper, TiN and AuAl₂, and in an earlier test by 38 in VN."}, "notes": ["The spectrum is that of independent particles, without local fields or spin–orbit coupling. The free electrons' damping isn't calculated, but taken as 0.1 eV. The transitions between bands are smeared by 0.1 eV, and their lifetimes, which would smooth peaks and dips, are left out.", "A reflectance is a flat surface's at normal incidence, and the colour is that of its mirror reflection in daylight. They and ε are means over polarisations. The film is free-standing and has that mean ε, and the sunlight is AM1.5G. The sphere is far smaller than the wavelength, and a value for a range is a mean over photon energy.", "r²SCAN puts the filled d bands of Ag and Au too high, so any transitions from them begin too low, in a true metal by some tenths of an eV.", "The lowest plasmon is taken as the first energy at which ε₁ rises through zero with an ε₂ under 2, or under 5 if that zero is sharp."], "structure": {"cell": {"a": 4.218, "b": 8.388, "c": 18.737}, "sites": [["Ag", "2a", 0, 0, 0], ["Ag", "4i", 0, 0, 0.1953], ["Ag", "4j", 0.5, 0, 0.2998], ["Au", "4i", 0, 0, 0.4171], ["Au", "4j", 0.5, 0, 0.095], ["Au", "8l", 0, 0.2444, 0.303], ["Au", "8l", 0, 0.2696, 0.0875], ["Al", "4h", 0, 0.253, 0.5]], "relaxed_in": "r²SCAN", "starting_structure": "a calculated one from the Alexandria database"}, "values": {"unscreened_plasma_energy_of_free_electrons_eV": 6.41, "least_unscreened_plasma_energy_over_polarisations_eV": 5.87, "polarisation_of_plasmon_and_onset": "along a", "lowest_plasmon_eV": null, "interband_onset_eV": null, "reflectance_percent": {"450 nm": 53, "550 nm": 81, "633 nm": 88, "650 nm": 89}, "permittivity_at_633_nm": {"ε1": -17, "ε2": 5.0}, "interband_ε2": {"0.5 eV": 148, "0.75 eV": 64, "1 eV": 32, "1.25 eV": 16, "1.5 eV": 9.5, "2 eV": 4.2, "3 eV": 6.5, "5 eV": 4.3}, "plasmonic_quality_−ε1/ε2_at_633_nm": 3.5, "colour_CIELAB": {"L*": 91, "a*": -1, "b*": 22, "C*": 22}, "sunlight_absorbed_by_an_opaque_piece_percent": 18, "daylight_through_a_10_nm_film_percent": 49, "width_of_hyperbolic_range_eV": 0.0, "absorption_of_a_small_sphere_in_water_um2_per_um3": {"400 to 700 nm": 30, "700 to 1350 nm": 1.3}, "mean_interband_ε2_from_800_to_2500_nm": 44}, "ground_state": {"method": "r²SCAN", "program": "dft", "energy_above_hull_meV_per_atom": 16, "magnetic_order": "none"}, "notes_on_the_results": {"notes": ["The free electrons' plasma energy is 6.41 eV (6.8 along a, 6.5 along b and 5.9 along c). The plasmon is given for light polarised along a, where the crystal conducts best. That polarisation's ε₁ first rises through zero at 6.46 eV, but with an ε₂ of 3.7 that is too damped to count as a plasmon. With such a loss a zero counts only if its width is under a fifth of its energy, and this one's width is more than that energy. That polarisation has no plasmon up to 23 eV.", "Up to 8 eV, the mean ε₂ of the transitions between bands has a local peak of 6.8 at 3.3 eV. For light polarised along a, the ε₂ of the transitions between bands is already over 1 at 0.3 eV, the lowest energy that is looked at, so no onset is given.", "At 633 nm, depending on the polarisation, it reflects 90% along a, 87% along b and 88% along c, a contrast of 3 points.", "The absorption of a small sphere of it in water has no strong, clear peak between 0.5 and 5 eV, but rises to 84 μm² per μm³ by 5 eV. The sphere's plasmon needs ε₁ near −3.5 and a small ε₂.", "From 5.79 eV to 6.46 eV, ε₁ is negative for one polarisation and positive for another. But to count as hyperbolic it has to be larger in size than ε₂ in both, and no such range is 0.05 eV wide. Within that stretch it comes nearest at 6.16 eV, where ε is −0.15 + 4.0i along a, 0.09 + 3.9i along b and 0.13 + 3.5i along c."]}, "run_times": {"this_property": ["r²SCAN single point with independent-particle optics (19 atoms, 200 k-points, 100-point k-mesh for the optics, 267 bands, k·p interpolation between the k-points): 51 s on 16 vCPUs (AMD EPYC)."]}}